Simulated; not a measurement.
{"formula": "PdAu2Sn2", "space_group": "C2/c", "property": "relaxed structure and formation energy", "method": {"name": "r²SCAN", "program": "dft", "known_error": "On alloys and other crystals with few anions or none in our tests, it missed measured formation enthalpies by 0.05 eV per atom and volumes by 1.5% on average. Its competing phases and elements may have used any of our builds. Put on one zero, their energies agreed within 0.13 meV per atom in nine of ten, but about one magnetic run in fifty ended in another state."}, "notes": ["A learned potential took the relaxation's first steps, and DFT finished it. No distortion of lower symmetry was looked for, except any that an order of spins or orbitals brings, so the crystal may be unstable against one.", "The values with spin–orbit coupling rest on a further run, with no atom moved. All the others leave it out.", "The hull is built from a list of measured and predicted phases of these elements, in the same method. Most of those were relaxed by a learned potential and then loosely by DFT, which in a few left the potential's cell as it was.", "In our tests the cohesive energies of 22 transition metals missed by 0.4 eV per atom on average, and a compound carries its elements' errors in proportion.", "The states at the Fermi level are averaged over about 0.1 eV.", "The formation energy is relative to fcc Pd (ferromagnetic in r²SCAN, unlike the real metal; the moments lower that metal by about 10 meV per Pd atom), fcc Au and grey Sn.", "Our list of phases has no other structure of this formula, so none was compared.", "r²SCAN puts grey tin, the reference for Sn, about 0.1 eV per atom too far below white tin, the metal (against the real difference in Mehl et al., arXiv:2010.07168). So a metal's formation energy can be about 0.1 eV too high for each Sn atom, as our fit to measured intermetallics also finds, with a wide scatter. That changes its energy above the hull only where elemental Sn is a competing phase."], "structure": {"cell": {"a": 8.973, "b": 6.729, "c": 7.067, "beta": 110.84}, "sites": [["Pd", "4e", 0, 0.2247, 0.25], ["Au", "8f", 0.1117, 0.3821, 0.9495], ["Sn", "8f", 0.1609, 0.0976, 0.6521]], "relaxed_in": "r²SCAN", "before_relaxation": {"source": "a calculated one from the Alexandria database", "space_group": "C2/c", "cell": {"a": 9.187, "b": 6.624, "c": 7.215, "beta": 111.51}, "sites": [["Pd", "4e", 0, 0.2285, 0.25], ["Au", "8f", 0.1114, 0.3808, 0.9521], ["Sn", "8f", 0.1624, 0.0978, 0.65]]}}, "values": {"formation_energy_eV_per_atom": -0.173, "energy_above_hull_meV_per_atom": 89, "cohesive_energy_eV_per_atom": 3.67, "band_gap_eV": 0.0, "states_at_fermi_level_per_eV_per_atom": 0.31, "unenhanced_sommerfeld_coefficient_mJ_per_K2_per_mol_of_atoms": 0.74, "density_g_per_cm3": 12.29, "volume_Å3_per_atom": 19.94, "magnetic_order": "none", "formation_energy_with_spin_orbit_eV_per_atom": -0.169, "band_gap_with_spin_orbit_eV": 0.0, "states_at_fermi_level_with_spin_orbit_per_eV_per_atom": 0.32, "dimensions_of_bonding": 3, "is_polar": false, "nearest_neighbours_Å": {"Au–Sn": 2.8, "Pd–Sn": 2.82}, "neighbours": {"Pd": "6 Sn (4 at 2.82 and 2 at 3.11 Å) and 4 Au (2 at 2.85 and 2 at 3.00 Å)", "Au": "4 Sn (1 at 2.80, 1 at 2.83 and 2 at 2.99 Å), 3 Au (1 at 2.82, 1 at 2.84 and 1 at 2.93 Å) and 2 Pd at 2.85 and 3.00 Å", "Sn": "4 Au (1 at 2.80, 1 at 2.83 and 2 at 2.99 Å), 3 Pd (2 at 2.82 and 1 at 3.11 Å) and 1 Sn at 3.20 Å"}, "lowest_mixture_of_other_formulas": [{"formula": "PdAuSn2", "space_group": "P-3m1", "share_of_atoms": 0.8, "formation_energy_eV_per_atom": -0.327, "structure_is_from": "the Materials Project"}, {"formula": "Au", "share_of_atoms": 0.2}], "energy_above_that_mixture_meV_per_atom": 89}, "notes_on_the_results": {"notes": ["No lower state came from starting with parallel spins."]}, "run_times": {"relaxation_and_ground_state": ["The learned potential PET-MAD, first guess at the structure, which DFT may not use (10 atoms): 13 s on 4 vCPUs (Intel Xeon).", "r²SCAN single point, 2 runs (10 atoms): 20 s (48 k-points, spin-polarised) and 27 s (192 k-points, light settings) on 4 vCPUs (Intel Xeon).", "r²SCAN single point, 3 runs (10 atoms): from 7 s (192 k-points, spin-polarised, light settings) to 14 s (432 k-points) on 16 vCPUs, summing to 35 s.", "r²SCAN relaxation, 2 runs (10 atoms): 30 s (192 k-points, 7 steps) and 30 s (432 k-points, 6 steps) on 16 vCPUs (Intel Xeon).", "r²SCAN single point with band energies (10 atoms, 245 k-points, bands at 332 k-points): 18 s on 16 vCPUs (Intel Xeon).", "r²SCAN single point with density of states (10 atoms, 100 k-points, 800-point k-mesh for the density of states): 11 s on 16 vCPUs (Intel Xeon).", "r²SCAN+SOC single point with density of states (10 atoms, 100 k-points, 800-point k-mesh for the density of states): 67 s on 16 vCPUs (Intel Xeon).", "Together these used 55 vCPU-minutes."]}}